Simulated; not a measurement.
{"material": "amorphous SiO₂/largely crystalline HfO₂ with an oxide layer of 75% Yb and 25% Sr", "family": "dipole layers between amorphous silica and largely crystalline hafnia", "design": {"dopant": "Yb", "codopant": "Sr", "share": 25}, "added_cations_1e14_per_cm2": {"Sr": 1.81, "Yb": 5.44}, "method": "Learned potentials made this structure. NEP89 quenched the two films, and PET-MAD relaxed them, and then, with every mass set to 25 u, melted the middle of the stack at 5000 K, held it at 3200 K for 4.5 ps, cooled it to 1400 K in 9 ps and then to 100 K, and relaxed it. r²SCAN in VASP at 420 eV (PAW, Γ point, dipole correction) then relaxed it for up to 12 steps, towards 0.12 eV/Å. Atoms tagged 0 stayed where the potentials put them, and those tagged 2 moved as one body. A threshold shift is the vacuum step of a blank, which is the same stack with a layer of HfO₂, less this stack's. The learned potential is poor for open 4f shells, so it melted Lu in place of Yb, and only the DFT relaxation tells the two apart. There Yb is trivalent, with its 4f electrons held in the core, so their levels are left out of the gap. Our DFT code has no PAW file of Eu, Gd or Yb with 4f in the core, so VASP calculated these cells. The undoped ones are our DFT code's.", "check_against_measurements": "This method missed its check: for six elements, differences between mean shifts were 0.32 V off, where 0.25 was allowed and predicting no change gives 0.44. That supports a large change's direction, and not its size. The other quantities are unchecked. Measured with Sr alone, in other stacks: the most negative of five caps of unknown dose (Kirsch et al., Applied Physics Letters, 2008), whose shifts were 0.25 to 0.6 V in size (Sivasubramani et al., VLSI Symposium 2007). No measured shift was compared for Yb.", "limits": "There is no silicon channel, gate metal or fixed charge, and the layer was put at the interface by hand. The potentials have no explicit long-range electrostatics. PET-MAD's energies favour large dipoles more than r²SCAN's do, so it probably exaggerates differences between layers. The slab's free faces can set its gap. The melt's height is fixed by an assumed volume for each oxide, which the added thickness mostly repeats.", "note": "This is one small glass. Its step scatters from glass to glass by 0.6 to 1.2 V, depending on the layer, so only the mean of many is a prediction. A state's shares are of its weight inside VASP's PAW spheres, and another division would give other shares.", "zero_of_the_shifts": "The blank only adds HfO₂ to HfO₂, which should shift nothing, yet its vacuum step lies 0.26 ± 0.05 V from that of the stack with no layer, for an unknown cause. So the zero of these shifts is unsure by about that much, and those from the blank were mostly more negative than the measured ones.", "threshold_shift_of_all_cells_V": {"mean": -0.468, "standard_error": 0.078, "cells": 127, "mean_from_the_stack_with_no_layer": -0.205}, "r2SCAN": {"vacuum_step_hafnia_less_silica_eV": 0.034, "slab_gap_eV": 3.338, "highest_filled_state_shares": {"O": 0.9, "Si": 0.0, "Hf": 0.08, "Sr": 0.0, "Yb": 0.03}, "lowest_empty_state_shares": {"O": 0.62, "Si": 0.34, "Hf": 0.0, "Sr": 0.02, "Yb": 0.01}, "threshold_shift_V": -1.385, "largest_force_left_eV_per_angstrom": 0.132, "dopants": {"Sr": {"effective_coordination_number": 4.85, "oxygen_bond_angstrom": 2.475, "share_of_its_oxygens_on_Si": 0.67, "share_of_its_oxygens_on_Hf": 0.44}, "Yb": {"effective_coordination_number": 5.22, "oxygen_bond_angstrom": 2.214, "share_of_its_oxygens_on_Si": 0.4, "share_of_its_oxygens_on_Hf": 0.68}}, "Si_O_Si_bridges": 41, "oxygens_on_one_Si": 14, "O_O_bonds": 0}, "structure_from_the_learned_potentials": {"cell_angstrom": [10.5, 10.5, 29.0], "elements": "O O O O Si O O Si O Si O Si O O O O O Si Si O O Si Si Si O Si O O O Si O O O Si Si O O O Si O Si O O Si O Si O O Si O O O O O Si O O O O O O Si O Si Si O O O Si O O Si O O Hf O O O O O Hf O Hf Hf O O O Hf Hf O Hf Hf O O Hf Hf O O O O O O O O O Hf O O Hf Hf O O O O O O O Hf O O O Hf Hf Hf O Hf Hf O O O Hf O O O Hf O O O Hf O Hf O Hf O O O O Sr Yb O Sr O Yb O Yb O O O O Yb O Yb Yb", "tags": "1110101011001110101010100111111101010000011100000000000110011100111100011122121222121121222221111111221212212122121121211121112222122112211121221111111111111111111", "positions_angstrom": [[2.989, 5.68, 11.764], [8.246, 7.104, 10.042], [9.398, 0.271, 11.213], [5.884, 2.443, 5.531], [0.376, 0.29, 10.644], [0.564, 1.267, 5.446], [6.696, 1.563, 11.934], [8.22, 1.629, 8.331], [7.67, 5.141, 13.022], [3.068, 6.07, 10.25], [4.979, 0.571, 7.297], [3.121, 4.092, 7.714], [5.747, 9.559, 12.459], [0.684, 9.419, 9.796], [7.955, 7.445, 17.171], [8.508, 2.124, 5.292], [8.119, 1.291, 15.95], [9.2, 8.319, 5.909], [1.734, 8.49, 9.015], [8.0, 7.351, 5.303], [5.384, 0.382, 10.039], [5.835, 0.018, 8.55], [5.734, 8.935, 14.03], [1.862, 1.843, 8.809], [3.276, 1.653, 5.663], [4.465, 8.063, 8.909], [8.164, 1.918, 9.891], [3.252, 4.906, 9.121], [5.657, 7.3, 13.76], [0.457, 4.921, 16.528], [10.344, 5.092, 12.827], [1.848, 7.033, 9.732], [7.012, 6.582, 7.58], [9.009, 4.238, 12.972], [3.934, 6.487, 6.201], [3.256, 9.11, 9.148], [9.583, 1.3, 7.528], [5.411, 6.386, 5.507], [4.66, 1.943, 6.481], [0.157, 7.94, 5.259], [6.974, 6.236, 5.978], [8.628, 1.138, 13.283], [2.994, 1.952, 9.985], [8.411, 1.607, 11.615], [1.915, 0.639, 7.717], [9.534, 1.0, 5.925], [1.792, 3.168, 7.846], [2.84, 7.321, 5.342], [8.152, 7.243, 8.54], [7.395, 0.229, 8.143], [2.162, 9.77, 5.456], [4.149, 7.168, 7.643], [7.429, 4.682, 5.66], [3.195, 5.057, 6.426], [1.643, 8.293, 5.839], [4.36, 9.095, 14.925], [4.507, 7.0, 10.143], [9.048, 9.944, 5.658], [7.467, 2.858, 7.573], [8.981, 3.126, 11.805], [2.608, 2.975, 12.551], [5.571, 0.466, 11.64], [4.41, 3.12, 7.57], [1.981, 0.748, 6.072], [2.739, 1.691, 11.606], [0.524, 1.59, 9.666], [5.834, 8.859, 8.637], [1.592, 0.539, 11.73], [7.337, 3.072, 5.965], [9.196, 7.953, 7.512], [1.437, 8.235, 7.436], [9.051, 1.799, 14.656], [2.104, 7.058, 14.766], [1.012, 0.452, 19.367], [2.236, 0.484, 23.313], [0.484, 6.882, 23.737], [10.338, 3.641, 17.294], [2.24, 9.73, 21.728], [0.424, 8.498, 20.063], [5.737, 9.738, 21.725], [9.236, 0.485, 23.311], [5.737, 7.211, 21.926], [9.317, 10.181, 19.583], [5.736, 0.488, 23.309], [9.483, 1.555, 18.616], [7.347, 3.292, 20.074], [5.736, 1.961, 21.919], [2.198, 9.313, 19.585], [7.488, 8.324, 22.209], [7.487, 4.442, 23.682], [5.736, 5.737, 23.314], [0.488, 3.07, 22.211], [3.988, 4.441, 23.685], [0.68, 3.289, 20.063], [5.597, 4.159, 19.556], [6.598, 2.452, 16.759], [1.302, 5.931, 17.62], [1.525, 9.875, 16.416], [4.459, 6.244, 16.69], [7.704, 3.931, 17.598], [0.487, 4.44, 23.682], [9.237, 7.206, 21.916], [3.64, 0.388, 19.163], [7.49, 6.884, 23.736], [7.398, 0.288, 19.378], [7.488, 3.074, 22.208], [2.237, 7.203, 21.923], [7.901, 8.396, 20.023], [3.986, 8.322, 22.213], [9.163, 3.517, 18.981], [7.487, 9.692, 23.684], [0.485, 9.69, 23.679], [5.698, 0.625, 17.294], [2.237, 1.953, 21.921], [9.692, 5.531, 19.239], [5.063, 3.392, 17.787], [3.985, 6.883, 23.741], [5.548, 10.133, 19.462], [9.238, 1.956, 21.921], [3.923, 1.897, 15.225], [4.044, 2.94, 20.183], [2.374, 2.077, 19.33], [3.986, 3.074, 22.21], [1.618, 5.164, 19.514], [3.575, 5.754, 19.638], [0.325, 0.886, 17.027], [2.236, 5.734, 23.314], [5.736, 4.489, 21.727], [3.986, 1.633, 23.737], [3.988, 9.691, 23.686], [4.005, 6.741, 14.871], [7.486, 1.635, 23.734], [9.234, 9.734, 21.726], [6.215, 3.36, 15.113], [4.433, 7.141, 18.494], [9.238, 4.483, 21.725], [0.487, 1.631, 23.74], [10.049, 6.08, 15.878], [8.1, 6.775, 18.945], [2.437, 3.854, 18.383], [9.236, 5.736, 23.308], [0.028, 1.394, 15.178], [0.488, 8.319, 22.208], [2.239, 4.482, 21.73], [2.686, 8.165, 17.987], [1.543, 4.307, 15.486], [9.587, 9.664, 17.623], [6.569, 6.631, 11.659], [7.444, 9.597, 16.848], [9.018, 3.445, 14.462], [7.687, 5.535, 15.494], [5.72, 8.714, 18.117], [3.62, 0.155, 16.388], [4.092, 8.532, 20.134], [1.786, 4.864, 13.353], [6.22, 6.043, 19.122], [3.932, 4.785, 14.362], [4.192, 1.132, 12.212], [7.036, 9.294, 14.843], [4.767, 2.92, 13.657], [2.226, 1.717, 17.304], [0.996, 7.777, 16.438], [3.343, 3.621, 16.424]]}, "structure_after_r2SCAN": {"cell_angstrom": [10.5, 10.5, 29.0], "elements": "O O O O Si O O Si O Si O Si O O O O O Si Si O O Si Si Si O Si O O O Si O O O Si Si O O O Si O Si O O Si O Si O O Si O O O O O Si O O O O O O Si O Si Si O O O Si O O Si O O Hf O O O O O Hf O Hf Hf O O O Hf Hf O Hf Hf O O Hf Hf O O O O O O O O O Hf O O Hf Hf O O O O O O O Hf O O O Hf Hf Hf O Hf Hf O O O Hf O O O Hf O O O Hf O Hf O Hf O O O O Sr Yb O Sr O Yb O Yb O O O O Yb O Yb Yb", "tags": "1110101011001110101010100111111101010000011100000000000110011100111100011122121222121121222221111111221212212122121121211121112222122112211121221111111111111111111", "positions_angstrom": [[3.125, 5.685, 11.745], [8.236, 7.122, 10.045], [9.386, 0.234, 11.159], [5.884, 2.443, 5.531], [0.382, 0.284, 10.638], [0.564, 1.267, 5.446], [6.706, 1.598, 11.939], [8.22, 1.629, 8.331], [7.833, 5.064, 12.94], [3.126, 6.076, 10.231], [4.979, 0.571, 7.297], [3.121, 4.092, 7.714], [5.829, 9.564, 12.427], [0.711, 9.412, 9.8], [8.178, 7.445, 17.047], [8.508, 2.124, 5.292], [8.33, 1.268, 15.897], [9.2, 8.319, 5.909], [1.756, 8.488, 9.015], [8.0, 7.351, 5.303], [5.414, 0.387, 10.036], [5.835, 0.018, 8.55], [5.893, 8.91, 13.977], [1.862, 1.843, 8.809], [3.276, 1.653, 5.663], [4.485, 8.074, 8.893], [8.136, 1.913, 9.887], [3.282, 4.902, 9.111], [5.838, 7.275, 13.703], [0.637, 4.879, 16.44], [10.511, 5.057, 12.675], [1.897, 7.032, 9.727], [7.012, 6.582, 7.58], [9.192, 4.192, 12.881], [3.934, 6.487, 6.201], [3.275, 9.121, 9.13], [9.583, 1.3, 7.528], [5.411, 6.386, 5.507], [4.66, 1.943, 6.481], [0.157, 7.94, 5.259], [6.974, 6.236, 5.978], [8.667, 1.121, 13.243], [2.996, 1.944, 9.977], [8.444, 1.588, 11.602], [1.915, 0.639, 7.717], [9.534, 1.0, 5.925], [1.792, 3.168, 7.846], [2.84, 7.321, 5.342], [8.152, 7.243, 8.54], [7.395, 0.229, 8.143], [2.162, 9.77, 5.456], [4.149, 7.168, 7.643], [7.429, 4.682, 5.66], [3.195, 5.057, 6.426], [1.643, 8.293, 5.839], [4.515, 9.038, 14.87], [4.557, 7.004, 10.108], [9.048, 9.944, 5.658], [7.467, 2.858, 7.573], [9.132, 3.062, 11.731], [2.692, 3.006, 12.521], [5.602, 0.465, 11.635], [4.41, 3.12, 7.57], [1.981, 0.748, 6.072], [2.761, 1.699, 11.613], [0.518, 1.579, 9.648], [5.845, 8.867, 8.602], [1.585, 0.571, 11.732], [7.337, 3.072, 5.965], [9.196, 7.953, 7.512], [1.437, 8.235, 7.436], [9.229, 1.759, 14.585], [2.266, 7.008, 14.719], [1.241, 0.424, 19.229], [2.462, 0.448, 23.137], [0.71, 6.847, 23.561], [10.527, 3.575, 17.173], [2.466, 9.695, 21.553], [0.652, 8.471, 19.9], [5.963, 9.702, 21.549], [9.461, 0.449, 23.135], [5.963, 7.175, 21.75], [9.571, 10.13, 19.426], [5.962, 0.452, 23.134], [9.712, 1.5, 18.515], [7.552, 3.237, 19.917], [5.962, 1.925, 21.744], [2.42, 9.29, 19.422], [7.714, 8.289, 22.033], [7.713, 4.406, 23.506], [5.962, 5.701, 23.138], [0.714, 3.034, 22.035], [4.214, 4.406, 23.51], [0.906, 3.266, 19.907], [5.81, 4.126, 19.412], [6.775, 2.424, 16.626], [1.446, 5.89, 17.545], [1.78, 9.851, 16.387], [4.6, 6.146, 16.6], [7.906, 3.859, 17.459], [0.713, 4.404, 23.506], [9.463, 7.17, 21.74], [3.846, 0.341, 18.948], [7.716, 6.849, 23.56], [7.638, 0.138, 19.09], [7.713, 3.039, 22.032], [2.463, 7.167, 21.747], [8.095, 8.319, 19.895], [4.211, 8.287, 22.037], [9.369, 3.464, 18.851], [7.713, 9.656, 23.508], [0.711, 9.654, 23.504], [5.9, 0.593, 17.183], [2.463, 1.917, 21.745], [9.824, 5.468, 19.081], [5.274, 3.353, 17.657], [4.21, 6.847, 23.565], [5.757, 10.086, 19.284], [9.464, 1.92, 21.746], [4.188, 1.908, 15.15], [4.271, 2.888, 20.024], [2.594, 2.049, 19.182], [4.212, 3.038, 22.035], [1.872, 5.127, 19.401], [3.821, 5.705, 19.524], [0.549, 0.86, 16.915], [2.462, 5.698, 23.138], [5.962, 4.453, 21.551], [4.212, 1.597, 23.561], [4.214, 9.656, 23.51], [4.166, 6.738, 14.814], [7.712, 1.599, 23.559], [9.46, 9.698, 21.55], [6.446, 3.347, 14.977], [4.644, 7.1, 18.378], [9.464, 4.447, 21.549], [0.712, 1.596, 23.564], [10.244, 6.029, 15.753], [8.287, 6.726, 18.799], [2.681, 3.839, 18.269], [9.462, 5.7, 23.132], [0.205, 1.278, 15.042], [0.714, 8.284, 22.032], [2.465, 4.446, 21.554], [2.871, 8.053, 17.886], [1.747, 4.274, 15.417], [9.858, 9.601, 17.483], [6.576, 6.439, 11.613], [7.669, 9.596, 16.78], [9.259, 3.402, 14.368], [7.871, 5.513, 15.404], [5.898, 8.671, 17.943], [3.844, 0.175, 16.32], [4.314, 8.509, 19.97], [1.923, 4.914, 13.345], [6.417, 5.995, 18.94], [4.139, 4.806, 14.247], [4.209, 1.101, 12.186], [7.187, 9.314, 14.772], [4.969, 2.929, 13.559], [2.423, 1.726, 17.165], [1.134, 7.769, 16.399], [3.578, 3.651, 16.32]]}, "run_times": ["melt and quench of 2 cells with the learned potential PET-MAD, 64 runs (163 atoms): 2,283 to 5,986 s each on 4 vCPUs (AMD EPYC, Intel Xeon).", "r²SCAN relaxation in VASP, 127 runs (163 atoms): 1,312 to 5,011 s each on 16 vCPUs (AMD EPYC, Intel Xeon).", "HSE06 single point in VASP, 4 runs (163 atoms): 970 to 1,998 s each on 16 vCPUs (AMD EPYC)."]}